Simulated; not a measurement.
{"formula": "SnGeO4", "space_group": "I4_1md", "property": "point defect", "of": {"defect": "Sn vacancy"}, "method": {"name": "r²SCAN supercell at one k-point, searched from several starting structures in PBEsol, corrected for its size, and set against HSE06's band edges", "program": "VASP 6.6.1, with our DFT code for the band edges and the permittivity, our DFT code for the search for higher spins, and pydefect 0.10.1 for the correction", "known_error": "This sort of defect wasn't checked systematically, but donors' levels deeper than 0.1 eV were 0.4 eV from measured ones on average, and anion vacancies' 0.6 eV, and localised holes were up to 0.8 eV too deep; formation energies were 0.5 eV off for Schottky and Frenkel pairs, nearly all in halides, and a like calculation of neutral oxygen vacancies was 0.8 eV off."}, "notes": ["Charges from +4 to −4 were calculated, in a supercell of 96 atoms whose images lie 11.0 Å apart. There, at one mean-value k-point, away from Γ, VASP relaxed 70 defect structures with PBEsol, and then, with r²SCAN, the best at each charge that the defect held. A relaxation stops, often at its first step in the second functional, once it is predicted to gain under 4 meV more in the first or 8 meV in the second, and that gain is counted. One that runs out of steps may have up to 50 meV left. The size correction (after Kumagai and Oba) uses a static permittivity of 10.1 to 17.8 by axis.", "At a charge of −2 or above, the vacancy's holes can bond the anions around it in many ways. So further starting structures brought those anions together, or moved one towards the empty site. The most promising new structures, if any, were also relaxed in r²SCAN, and count where it finds them clearly lower. A still lower one isn't ruled out.", "O₂ is taken as no richer than at 1000 K and 1 bar, and all else is at 0 K.", "The remaining notes are on the crystal's structure and ground state.", "The gap of an oxide of Zn, Cd, In or tetravalent Sn in r²SCAN is often half the real one."], "caution": "Some of these results are doubtful; see the notes after them.", "values": {"host_band_gap_eV": 3.06, "stable_charges": null, "transition_levels": [{"charges": "+4/+2", "above_valence_band_eV": null, "below_conduction_band_eV": null}, {"charges": "+2/+1", "above_valence_band_eV": 1.07, "below_conduction_band_eV": 1.99}, {"charges": "+1/0", "above_valence_band_eV": 1.37, "below_conduction_band_eV": 1.69}, {"charges": "0/-3", "above_valence_band_eV": null, "below_conduction_band_eV": null}, {"charges": "-3/-4", "above_valence_band_eV": 2.51, "below_conduction_band_eV": 0.55, "kind": "hole localised at the defect"}], "formation_energy_with_fermi_level_at_valence_band_top_eV": {"+4": null, "+3": 5.29, "+2": 5.61, "+1": 6.67, "0": 8.04, "-1": 10.21, "-3": 14.02, "-4": 16.53}, "formation_energy_with_fermi_level_in_mid_gap_eV": 8.04, "growth_for_these_energies": {"favours_the_defect": "most", "chemical_potentials_from_elements_at_0_K_eV": {"Sn": -3.41}, "in_equilibrium_with": ["the phases into which the crystal would decompose, in its place", "O₂ gas at 1000 K and 1 bar", "solid SnO₂ from the Materials Project"]}, "opposite_growth": {"chemical_potentials_from_elements_at_0_K_eV": {"Sn": -0.15}, "in_equilibrium_with": ["the phases into which the crystal would decompose, in its place", "elemental Ge", "solid GeO₂ from the Materials Project", "solid SnO₂ from the Materials Project"], "adds_to_formation_energy_eV": 3.25}, "unpaired_electrons": {"+4": 2, "+2": 2, "+1": 1, "0": 0, "-3": 1, "-4": 0}, "capture_of_a_carrier": {"charge_before": 1, "captures": "electron", "zero_phonon_line_eV": 1.69, "relaxation_energy_eV": 0.69, "mean_phonon_energy_meV": 73, "huang_rhys_factor": 9.4, "classical_barrier_to_nonradiative_capture_eV": 0.36, "emission_peak_if_radiative_eV": 1.0, "emission_width_at_300_K_eV": 0.56}}, "structure": {"cell": {"a": 6.506, "c": 6.074}, "sites": [["Sn", "4a", 0, 0, 0], ["Ge", "4a", 0, 0, 0.497], ["O", "8b", 0, 0.1902, 0.2671], ["O", "8b", 0, 0.1944, 0.7327]], "relaxed_in": "r²SCAN", "starting_structure": "a calculated one from the Alexandria database"}, "ground_state": {"method": "r²SCAN", "program": "our DFT code", "energy_above_hull_meV_per_atom": 50, "magnetic_order": "none"}, "notes_on_the_results": {"notes": ["Aligned by the mean electrostatic potential, HSE06's valence-band top lies 0.91 eV below r²SCAN's, and its conduction-band bottom 0.25 eV above r²SCAN's, whose gap is 1.90 eV with the supercell's settings. These values leave out spin–orbit coupling, which hardly changes the ground state's gap. Unless it is said below, a deep level stays put while those edges move, so its depth changes by that edge's shift.", "The level (0/−3) isn't settled, since if the localised hole comes out too deep, it comes out too near the valence band. The crossing (0/−4) doesn't depend on that, and lies 2.12 eV above the valence-band top. At the level (−3/−4) the hole is localised on a single O (one with 1 Ge and 1 Sn neighbours). Its energy is taken from the orbital that it empties, in the distorted cell with that orbital filled, since r²SCAN would spread it out, and moves with the valence-band top from r²SCAN to HSE06.", "At a charge of −4, its 6 nearest O (at first 2.02 to 2.06 Å away) move about 0.05 Å outwards. At a charge of 0, one O atom nearby moves 2.0 Å, into the empty site, and then has 2 O at 1.43 to 1.51 Å. At a charge of +1, with one unpaired electron and 70% of the atoms' spin on two O, one O atom nearby moves 2.0 Å, into the empty site, and then has 2 O at 1.42 to 1.45 Å. At a charge of +2, with two unpaired electrons and 72% of the atoms' spin on three O, one O atom nearby moves 2.0 Å, into the empty site, and then has 2 O at 1.35 Å. At a charge of +4, with two unpaired electrons and 69% of the atoms' spin on two O, one O atom nearby moves 1.5 Å towards the site, and then has 2 O at 1.37 to 1.50 Å, while one other O atom moves 1.5 Å, and 5 atoms have between them formed 3 O–O bonds of 1.27 to 1.50 Å. At a charge of −3 the defect has the localised hole. 78% of its orbital is on one O. The O's bond to Ge, of 1.76 Å, lengthens by 0.12 Å, and its bond to Sn, of 1.92 Å, lengthens by 0.11 Å.", "These energies put the crystal 50 meV per atom above its competing phases of other formulas, so it is taken as level with them, which narrows the chemical potentials' range or fixes them.", "Where a closed shell's last filled and first empty orbitals lay close in energy and were at least partly localised, our DFT code relaxed it in r²SCAN both without spin and as a triplet. For the charge of +4, where they lay 0.28 eV apart, the triplet was then relaxed in VASP too, and there it lies 0.38 eV lower than the closed shell, and so takes its place. For the charge of +2, where they lay 0.09 eV apart, the triplet was then relaxed in VASP too, and there it lies 0.58 eV lower than the closed shell, and so takes its place. No state with opposed spins and no net moment was sought.", "At a charge of +1 the defect can capture an electron from the conduction-band bottom, which frees 1.69 eV. The atoms then move, by 1.2 amu^½ Å in mass-weighted distance, and give 0.69 eV to phonons, so the emission peaks at 1.00 eV. Of that relaxation, 0.32 eV is the correction for the cell's size, mostly for the ions' polarisation beyond it. The motion and its forces are only those within the cell. By the forces that set off that motion, the phonons' mean energy is 73 meV, and so the Huang–Rhys factor is 9.4. That makes the band 0.53 eV wide at half its height in the cold, and 0.56 eV at 300 K. The two states' parabolas cross 0.36 eV up, which is the classical barrier to capture without light. Any error in HSE06's gap passes into these energies. Stiff modes rule the phonons' mean energy, so the Huang–Rhys factor is a lower bound. In our tests in GaN, this method's emission peaks were 0.15 to 0.9 eV too low.", "This method gives each carrier all of its band edge's move from r²SCAN to HSE06, or none of it, though a carrier may really take a part. Carriers that several atoms near the defect share are given none, which may leave the calculated state too low at a charge of +4, +2, +1 and −2. So the energy at a charge of +4 or −2 turns on that, and isn't settled. That leaves the list of stable charges and the level (+4/+2) unsettled.", "These numbers aren't settled, and are only for information. The charges that came out stable are +4, +2, +1, 0, −3 and −4. With the Fermi level at the valence-band top, the formation energy came out at 4.96 eV at a charge of +4 and 12.03 eV at −2. Counted from the valence-band top, the runs put the level (+4/+2) at 0.33 eV and the level (0/−3) at 1.99 eV.", "The size correction reaches 3.5 eV, so the energy at a charge of −4 is less sure. Each charge's spin was chosen at a k-point that splits degenerate levels, and in PBEsol unless another came close there or a triplet was run as above, so a higher one may be the true one. Only the nearest neighbours are listed, so longer bonds may be left out. HSE06 often makes so wide a gap too narrow, by a few tenths of an eV or, in the widest, by over 2 eV, so levels may lie further from one edge or both than is given, and one just inside the true gap may be missed. The edges' error also passes into the formation energies of charged states, and of those with a shallow or localised carrier."]}, "run_times": {"this_property": ["Our DFT code, r²SCAN single point (12 atoms, 4×4×4 k-mesh): 8 s on 4 vCPUs (AMD EPYC).", "Our DFT code, HSE06 single point (12 atoms, 4×4×4 k-mesh): 16 s on 16 vCPUs (AMD EPYC).", "Our DFT code, r²SCAN single point with band energies (12 atoms, 192 k-points, bands at 4 k-points): 11 s on 4 vCPUs (AMD EPYC).", "Our DFT code, r²SCAN DFPT Γ-point phonons, permittivity and Born charges with their ground state (12 atoms, 5×5×5 k-mesh, further k-points of its own for the field's response): 35 s on 16 vCPUs (AMD EPYC).", "pydefect, finite-size charge corrections, 78 runs: 2 to 4 s each on 4 vCPUs, summing to 2.9 min.", "Our DFT code, r²SCAN relaxation of a supercell's atoms, to compare its spins, 4 runs (95 atoms, 1 k-point): from 98 s (4 steps) to 7.9 min (spin-polarised, 7 steps) on 4 vCPUs (Intel Xeon), summing to 18 min.", "Its runs, timed or not, include those on the perfect crystal, and any on an element, but not those behind its hull of competing phases."]}}